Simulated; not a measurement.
{"formula": "Tl3In3CrCl8", "space_group": "C2/m", "property": "orbital make-up of the electronic states", "method": {"name": "r²SCAN+U+rVV10 (U = 1 eV on Cr), with Löwdin's projections of the states", "program": "our DFT code", "known_error": "In our tests on eleven compounds of Cr to Ni, VASP's U, which acts on other orbitals than our DFT code's, gave the d states 1 to 9 points more of the valence edge, in one made the lowest empty state another band's, and moved the d states' centre up by up to 0.4 eV and the anion's p down by up to 0.6 in the five where those were compared, while another choice of orbitals often changes a share by 10 to 60% of itself."}, "notes": ["Our DFT code projects the states on free atoms' orbitals, made orthogonal by Löwdin's method, and our own script averages over energy, so counts and shares are approximate.", "A shell's centre is the mean energy of the middle 80% of its filled states, over all its element's atoms, and its marks are the means around their 10% and 90% points. Its count includes its share of the bonds, so a formally empty shell has one too.", "Energies are from the valence-band top, and states are counted down to −17 eV. A shell may have gaps between its marks, so its centre is a mean and needn't be a level. Weight in a distant band can pull a mark far out, and the centre too.", "The U lowers the filled states of the shell that it acts on and raises the empty ones, so these figures depend on its size.", "The shares of the highest filled and the lowest empty state are means over any states that are degenerate with them. Those within 0.3 eV can differ, since a flatter band nearby can outweigh that state.", "The rest of the states lies in shells that aren't named, such as most elements' outer s, or in no orbital, as between the atoms. Most metals' empty p shells aren't projected on, so their neighbours' counts and shares take in part of that weight.", "These states are calculated without spin–orbit coupling, which would split In 5p and Tl 6p.", "The remaining notes are on the crystal's structure and ground state.", "In our tests on five chlorides and bromides, the gap in r²SCAN with a U was up to 1.5 eV too narrow.", "r²SCAN+U+rVV10 can choose the wrong magnetic order, or give one to a crystal that really has none.", "With a U, an order of the d orbitals can distort a crystal far more than it really does."], "caution": "The crystal's structure or ground state is in some doubt; see the notes after the results.", "structure": {"cell": {"a": 15.334, "b": 8.822, "c": 8.841, "beta": 125.1}, "sites": [["Tl", "2a", 0, 0, 0], ["Tl", "4f", 0.25, 0.25, 0.5], ["In", "2d", 0, 0.5, 0.5], ["In", "4e", 0.25, 0.25, 0], ["Cr", "2c", 0, 0, 0.5], ["Cl", "4i", 0.2282, 0, 0.7311], ["Cl", "4i", 0.2511, 0, 0.2494], ["Cl", "8j", 0.0001, 0.1957, 0.6947]], "relaxed_in": "r²SCAN+U+rVV10 (U = 1 eV on Cr)", "starting_structure": "a calculated one from the Alexandria database"}, "values": {"filled_shells": {"Tl 6s": {"electrons_per_atom": 1.9, "centre_eV": -4.49, "lower_mark_eV": -5.9, "upper_mark_eV": -1.7}, "Tl 6p": {"electrons_per_atom": 0.8, "centre_eV": null, "lower_mark_eV": null, "upper_mark_eV": -1.8}, "In 5s": {"electrons_per_atom": 1.9, "centre_eV": -2.72, "lower_mark_eV": -5.2, "upper_mark_eV": -0.7}, "In 5p": {"electrons_per_atom": 0.8, "centre_eV": null, "lower_mark_eV": null, "upper_mark_eV": -2.4}, "Cr 3d": {"electrons_per_atom": 4.6, "centre_eV": -1.78, "lower_mark_eV": -4.4, "upper_mark_eV": -0.1}, "Cl 3p": {"electrons_per_atom": 5.5, "centre_eV": -3.41, "lower_mark_eV": -5.0, "upper_mark_eV": -1.8}}, "shares_within_0.3_eV_of_the_valence_band_top_percent": {"Cr 3d": 64, "Cl 3p": 26, "In 5s": 3, "In 5p": 1, "Tl 6p": 1, "Tl 6s": 1, "the rest": 4}, "shares_within_0.3_eV_of_the_conduction_band_bottom_percent": {"Cr 3d": 60, "Cl 3p": 14, "In 5p": 9, "Tl 6p": 9, "the rest": 7}, "shares_of_the_highest_filled_state_percent": {"Cr 3d": 68, "Cl 3p": 26, "In 5s": 1, "In 5p": 1, "Tl 6p": 1, "the rest": 4}, "shares_of_the_lowest_empty_state_percent": {"Cr 3d": 58, "Cl 3p": 12, "In 5p": 11, "Tl 6p": 10, "the rest": 7}}, "ground_state": {"method": "r²SCAN+U+rVV10", "program": "our DFT code", "energy_above_hull_meV_per_atom": 93, "magnetic_order": "antiferromagnetic", "kind_of_order_is_decided_in_this_method": false}, "notes_on_the_results": {"notes": ["Part of Tl 6p lies far down, among the s bands, which pull its lower mark down to −15.7 eV, and can pull its centre too, which comes out at −5.68 eV, so neither is given as a value.", "Part of In 5p lies far down, among the s bands, which pull its lower mark down to −15.6 eV, and can pull its centre too, which comes out at −5.57 eV, so neither is given as a value.", "The remaining notes are on the crystal's structure and ground state.", "The crystal's relaxation began in space group R-3m with 15 atoms in the primitive cell, and didn't keep that symmetry.", "The magnetic order is undecided, since the lowest states are too close to rank with confidence. The spins lie 8.8 Å or more apart and hardly couple, so they would be paramagnetic at all but the lowest temperatures.", "The gap depends on the order: in r²SCAN+U+rVV10 and on the same k-points, another state, with a net moment of 4.0 μB per formula unit, has a gap that is 0.16 eV narrower.", "The electrons with a U may settle in several states, and this is the lowest that a search found in this cell."]}, "run_times": {"this_property": ["Our DFT code, r²SCAN+U+rVV10 single point with density of states (30 atoms, 3×3×3 k-mesh, 245-point k-mesh for the density of states, spin-polarised): 11 min on 16 vCPUs (Intel Xeon)."]}}